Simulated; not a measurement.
{"formula": "Y2Ni2Si", "space_group": "C2/c", "property": "relaxed structure and formation energy", "method": {"name": "r²SCAN", "program": "dft", "known_error": "On alloys and other crystals with few anions or none in our tests, it missed measured formation enthalpies by 0.05 eV per atom and volumes by 1.5% on average. Its competing phases and elements may have used any of our builds. Put on one zero, their energies agreed within 0.13 meV per atom in nine of ten, but about one magnetic run in fifty ended in another state."}, "notes": ["A learned potential took the relaxation's first steps, and DFT finished it. No distortion of lower symmetry was looked for, except any that an order of spins or orbitals brings, so the crystal may be unstable against one.", "The hull is built from a list of measured and predicted phases of these elements, in the same method. Most of those were relaxed by a learned potential and then loosely by DFT, which in a few left the potential's cell as it was.", "In our tests the cohesive energies of 22 transition metals missed by 0.4 eV per atom on average, and a compound carries its elements' errors in proportion.", "The states at the Fermi level are averaged over about 0.1 eV.", "The formation energy is relative to hcp Y (ferromagnetic in r²SCAN, unlike the real metal; the moments lower that metal by about 40 meV per Y atom), ferromagnetic fcc Ni and diamond Si."], "values": {"formation_energy_eV_per_atom": -0.633, "energy_above_hull_meV_per_atom": 20, "cohesive_energy_eV_per_atom": 5.08, "band_gap_eV": 0.0, "states_at_fermi_level_per_eV_per_atom": 0.61, "unenhanced_sommerfeld_coefficient_mJ_per_K2_per_mol_of_atoms": 1.43, "density_g_per_cm3": 6.05, "volume_Å3_per_atom": 17.75, "magnetic_order": "none", "dimensions_of_bonding": 3, "is_polar": false, "nearest_neighbours_Å": {"Ni–Si": 2.41, "Y–Ni": 2.84}, "neighbours": {"Y": "6 Ni at 2.84 to 2.97 Å, 4 Si at 3.07 to 3.29 Å and 5 Y at 3.36 to 3.45 Å", "Ni": "2 Si at 2.41 and 2.42 Å, 2 Ni at 2.57 and 2.68 Å and 6 Y at 2.84 to 2.97 Å", "Si": "4 Ni (2 at 2.41 and 2 at 2.42 Å) and 8 Y at 3.07 to 3.29 Å [icosahedron]"}, "lowest_mixture_of_other_formulas": [{"formula": "YNiSi", "space_group": "I4_1md", "share_of_atoms": 0.6, "formation_energy_eV_per_atom": -0.839, "structure_is_by_analogy": true}, {"formula": "YNi", "space_group": "Pnma", "share_of_atoms": 0.4, "formation_energy_eV_per_atom": -0.374, "structure_is_from": "the Materials Project"}], "energy_above_that_mixture_meV_per_atom": 20}, "structure": {"cell": {"a": 9.042, "b": 5.345, "c": 7.532, "beta": 102.85}, "sites": [["Y", "8f", 0.1516, 0.1308, 0.152], ["Ni", "8f", 0.1275, 0.372, 0.4999], ["Si", "4e", 0, 0.6304, 0.25]], "relaxed_in": "r²SCAN", "before_relaxation": {"source": "a calculated one from the Alexandria database", "space_group": "C2/c", "cell": {"a": 9.132, "b": 5.388, "c": 7.534, "beta": 103.21}, "sites": [["Y", "8f", 0.1518, 0.1297, 0.1524], ["Ni", "8f", 0.1272, 0.3721, 0.4993], ["Si", "4e", 0, 0.6364, 0.25]]}}, "notes_on_the_results": {"notes": ["Another structure of this formula, one built by analogy with a form of Y₂Ni₂Sn, in space group Immm, lies 11 meV per atom below the crystal. That structure has a formation energy of −0.644 eV per atom and 17.8 Å³ per atom, and is listed with 5 atoms in its primitive cell. On its own mesh of k-points, that structure's gap is zero in r²SCAN.", "No lower state came from starting with parallel or opposed spins."]}, "run_times": {"relaxation_and_ground_state": ["The learned potential PET-OMat, first guess at the structure, which DFT may not use (10 atoms): 7 s on 4 vCPUs (Intel Xeon).", "r²SCAN single point, 2 runs (10 atoms): 22 s (63 k-points, spin-polarised) and 28 s (192 k-points, light settings) on 4 vCPUs.", "r²SCAN single point, 9 runs: from 7 s (10 atoms, 192 k-points, spin-polarised, light settings) to 21 s (20 atoms, 96 k-points, spin-polarised, light settings) on 16 vCPUs (AMD EPYC), summing to 1.8 min.", "r²SCAN relaxation (10 atoms, 240 k-points, 6 steps): 8 s on 16 vCPUs (AMD EPYC).", "r²SCAN single point with band energies (10 atoms, 240 k-points, bands at 356 k-points): 15 s on 16 vCPUs (AMD EPYC).", "Together these used 38 vCPU-minutes."]}}